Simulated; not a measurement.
{"formula": "In3AlO6", "space_group": "R-3", "property": "point defect", "of": {"defect": "Al vacancy", "site": ["Al", "3a", 0, 0, 0]}, "method": {"name": "r²SCAN supercell at one k-point, searched from several starting structures in PBEsol, corrected for its size, and set against HSE06's band edges", "program": "VASP 6.6.1, with our DFT code for the band edges and the permittivity, and pydefect 0.10.1 for the correction", "known_error": "This sort of defect wasn't checked systematically, but donors' levels deeper than 0.1 eV were 0.4 eV from measured ones on average, and anion vacancies' 0.6 eV, and localised holes were up to 0.8 eV too deep; formation energies were 0.5 eV off for Schottky and Frenkel pairs, nearly all in halides, and a like calculation of neutral oxygen vacancies was 0.8 eV off."}, "notes": ["At a charge of −1 or above, the vacancy's holes can bond the anions around it in many ways. So further starting structures brought those anions together, or moved one towards the empty site. The most promising new structures, if any, were also relaxed in r²SCAN, and count where it finds them clearly lower. A still lower one isn't ruled out.", "O₂ is taken as no richer than at 1000 K and 1 bar, and all else is at 0 K.", "The remaining notes are on the crystal's structure and ground state.", "The gap of an oxide of Zn, Cd, In or tetravalent Sn in r²SCAN is often half the real one."], "caution": "Some of these results are doubtful; see the notes after them.", "values": {"host_band_gap_eV": 3.34, "stable_charges": [2, 1, 0, -2, -3], "further_charges_may_be_stable": true, "transition_levels": [{"charges": "+2/+1", "above_valence_band_eV": null, "below_conduction_band_eV": null}, {"charges": "+1/0", "above_valence_band_eV": 1.36, "below_conduction_band_eV": 1.97}, {"charges": "0/-2", "above_valence_band_eV": null, "below_conduction_band_eV": null}, {"charges": "-2/-3", "above_valence_band_eV": 2.18, "below_conduction_band_eV": 1.15, "kind": "hole localised at the defect"}], "formation_energy_with_fermi_level_at_valence_band_top_eV": {"+2": 4.76, "+1": 5.32, "0": null, "-2": 9.79, "-3": 11.97}, "formation_energy_with_fermi_level_in_mid_gap_eV": 6.46, "growth_for_these_energies": {"favours_the_defect": "most", "chemical_potentials_from_elements_at_0_K_eV": {"Al": -6.62}, "in_equilibrium_with": ["the phases into which the crystal would decompose, in its place", "O₂ gas at 1000 K and 1 bar", "solid Al₂O₃ from the Materials Project"]}, "opposite_growth": {"chemical_potentials_from_elements_at_0_K_eV": {"Al": -3.67}, "in_equilibrium_with": ["the phases into which the crystal would decompose, in its place", "solid Al₂O₃ from the Materials Project", "solid In₂O₃ from the Materials Project", "solid InO from Alexandria"], "adds_to_formation_energy_eV": 2.95}, "unpaired_electrons": {"+2": 1, "+1": null, "0": null, "-2": null, "-3": null}}, "structure": {"cell": {"a": 8.851, "c": 10.459}, "sites": [["In", "18f", 0.0422, 0.267, 0.2066], ["Al", "3a", 0, 0, 0], ["Al", "3b", 0, 0, 0.5], ["O", "18f", 0.0246, 0.1979, 0.4031], ["O", "18f", 0.0265, 0.1829, 0.8877]], "relaxed_in": "r²SCAN", "starting_structure": "a calculated one from the Alexandria database"}, "ground_state": {"method": "r²SCAN", "program": "our DFT code", "energy_above_hull_meV_per_atom": 25, "magnetic_order": "none"}, "notes_on_the_results": {"notes": ["Charges from +3 to −3 were calculated, in a supercell of 80 atoms whose images lie 10.5 Å apart. There, at one mean-value k-point, away from Γ, VASP relaxed 47 defect structures with PBEsol, and then, with r²SCAN, the best at each charge that the defect held. A relaxation stops, often at its first step in the second functional, once it is predicted to gain under 4 meV more in the first or 8 meV in the second, and that gain is counted. One that runs out of steps may have up to 50 meV left. The size correction (after Kumagai and Oba) uses a static permittivity of 10.0 to 11.1 by axis. Of two sites it is on the one that is lowest at a charge of −3, by 0.37 eV in PBEsol. Its other charges were started only there, and on another site its levels may differ.", "Aligned by the mean electrostatic potential, HSE06's valence-band top lies 0.76 eV below r²SCAN's, and its conduction-band bottom 0.20 eV above r²SCAN's, whose gap is 2.38 eV with the supercell's settings. Unless it is said below, a deep level stays put while those edges move, so its depth changes by that edge's shift.", "The level (0/−2) isn't settled, since if the localised hole comes out too deep, it comes out too near the valence band. The crossing (0/−3) doesn't depend on that, and lies 1.77 eV above the valence-band top. At the level (−2/−3) the hole is localised on a single O (one with 3 In neighbours). Its energy is taken from the orbital that it empties, in the distorted cell with that orbital filled, since r²SCAN would spread it out, and moves with the valence-band top from r²SCAN to HSE06.", "At a charge of −3, its 6 nearest O (at first 1.92 Å away) move about 0.2 Å outwards. At a charge of 0, with one unpaired electron and 81% of the atoms' spin on two O, one O atom nearby moves 1.0 Å, and then has 1 O at 1.35 Å, while one other O atom moves 0.6 Å. At a charge of +1, one O atom nearby moves 1.7 Å, into the empty site, and then has 2 O at 1.48 Å. At a charge of +2, with one unpaired electron and 75% of the atoms' spin on two O, one O atom nearby moves 1.9 Å, into the empty site, and then has 2 O at 1.46 Å. At a charge of −2 the defect has the localised hole. 72% of its orbital is on one O, with 9% on another O nearby. The first O's 3 bonds to In, of 2.02 to 2.09 Å, lengthen by 0.09 Å.", "These energies put the crystal 25 meV per atom above its competing phases of other formulas, which is within the functional's error, so it is taken as level with them, which narrows the chemical potentials' range or fixes them.", "This method gives each carrier all of its band edge's move from r²SCAN to HSE06, or none of it, though a carrier may really take a part. Carriers that several atoms near the defect share are given none, which may leave the calculated state too low at a charge of +3, +2, 0 and −1. Carriers in a wide orbital are given all of it, which raises the calculated state by 0.8 eV at a charge of +3, and may be too much. So the energy at a charge of +3 or −1 turns on that, and isn't settled.", "By this method a hole also traps itself in the perfect crystal, by 0.36 eV, so no more than the rest of its depth binds it to the defect.", "These numbers aren't settled, and are only for information. With the Fermi level at the valence-band top, the formation energy came out at 5.49 eV at a charge of +3 and 8.25 eV at −1. Counted from the valence-band top, the runs put the level (0/−2) at 1.56 eV.", "The size correction reaches 2.4 eV, so the energy at a charge of −3 is less sure. The level (+2/+1) lies inside r²SCAN's own valence band, and would leave the gap if it moved with that edge to HSE06's. Each charge's spin was chosen at a k-point that splits degenerate levels, and in PBEsol unless another came close there, so a higher one may be the true one. Only the nearest neighbours are listed, so longer bonds may be left out. HSE06 often makes so wide a gap too narrow, by a few tenths of an eV or, in the widest, by over 2 eV, so levels may lie further from one edge or both than is given, and one just inside the true gap may be missed. The edges' error also passes into the formation energies of charged states, and of those with a shallow or localised carrier.", "Separate calculations, on this crystal or similar ones, suggest that, at a charge of +1, 0, −2 or −3, the vacancy may have a lower structure than this search found. So the values that this is estimated to change most aren't given, and others may be off by some tenths of an eV. The other values and notes are for the structures that were found, which may persist behind a barrier that wasn't calculated."]}, "run_times": {"this_property": ["Our DFT code, r²SCAN single point (20 atoms, 54 k-points): 8 s on 4 vCPUs (AMD EPYC).", "Our DFT code, HSE06 single point with band energies (20 atoms, 54 k-points, bands at 2 k-points): 81 s on 16 vCPUs (AMD EPYC).", "Our DFT code, r²SCAN single point with band energies (20 atoms, 81 k-points, bands at 4 k-points): 9 s on 4 vCPUs (AMD EPYC).", "Our DFT code, r²SCAN DFPT Γ-point phonons, permittivity and Born charges with their ground state (20 atoms, 81 k-points, further k-points of its own for the field's response): 68 s on 16 vCPUs (AMD EPYC).", "pydefect, finite-size charge corrections, 59 runs: 2 to 5 s each on 4 vCPUs, summing to 2.7 min.", "Its runs, timed or not, include those on the perfect crystal, and any on an element, but not those behind its hull of competing phases."]}}